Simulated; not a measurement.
{"formula": "KHF2", "space_group": "I4/mcm", "property": "the electronic and static permittivities, Born charges and optical vibrations at Γ", "method": {"name": "the dielectric response, starting from the crystal as relaxed in PBEsol", "program": "our DFT code", "run_in": "PBEsol", "as_run": ["Our DFT code calculated the response to a field and the vibrations at Γ by perturbation theory in PBEsol, for the relaxed crystal."], "by_quantity": ["birefringence: PBEsol, of the electrons alone, at long wavelengths; in size", "refractive index: PBEsol, of the electrons alone, at long wavelengths"], "in_general": "Perturbation theory gives the electronic permittivity and, except in most magnets, the Born charges. Where it can't take the ground state's functional, another stands in. Harmonic vibrations give the ions' part. Against measurements, r²SCAN's electronic permittivity was typically 5% off (HSE06's 2%), at worst 31% high or 66% low, and the top frequency 3%. Across 120 crystals, r²SCAN's static permittivity was typically 4% off below 20, and 21% above. Our DFT code gives the electrons' response and force constants. A repeat uses VASP. Our own scripts take slopes where runs give only forces or Berry phases, impose symmetry and sum rules, find the modes, and apply Gonze and Lee's formulas."}, "notes": ["Our DFT code calculated the response to a field and the vibrations at Γ by perturbation theory in PBEsol, for the relaxed crystal."], "structure": {"cell": {"a": 5.626, "c": 6.761}, "sites": [["K", "4a", 0, 0, 0.25], ["H", "4d", 0, 0.5, 0], ["F", "8h", 0.1439, 0.6439, 0]], "relaxed_in": "PBEsol", "starting_structure": "a measured one from the Crystallography Open Database"}, "values": {"electronic_permittivity": 1.94, "static_permittivity": 6.4, "refractive_index": 1.393, "birefringence": 0.024, "lowest_optical_vibration_at_Γ_in_cm⁻¹": 103, "highest_vibration_at_Γ_without_the_longitudinal_shift_in_cm⁻¹": 1572, "highest_vibration_at_Γ_with_the_longitudinal_shift_in_cm⁻¹": 1860}, "notes_on_the_results": {"notes": ["Electronic permittivity ε∞, with the ions held: 1.96 in the plane of a and b and 1.90 along c, with a mean of 1.94. Well below the gap and above the vibrations, the mean gives a refractive index of 1.393, and the birefringence is 0.024, with the lower index for a field along c.", "Born charges in e, as means over directions: K +1.17, H +0.90 (principal values +0.31, +0.37 and +2.02), F −1.03 (principal values −1.51, −0.84 and −0.76).", "Static permittivity, with the ions free and the cell held: 6.93 in the plane of a and b and 5.26 along c, with a mean of 6.37. Of the 4.43 that the ions add to the mean, 2.22 comes from the vibration at 133 cm⁻¹ (kinetic energy 62% F and 37% K), 1.09 from that at 146 cm⁻¹ (50% K and 49% F) and 0.51 from that at 172 cm⁻¹ (85% F and 13% K). The polar vibrations' mean frequency, weighted by what each adds and taken over inverse squares, is 151 cm⁻¹.", "Optical vibrations at Γ, without the longitudinal shift, in cm⁻¹: 103 (×2), 108, 133* (×2), 138 (×2), 141, 146*, 148, 172* (×2), 192, 625, 634, 1196* (×2), 1203*, 1253, 1572* (×2). Those marked * are infrared-active. The lowest one's kinetic energy is 59% K and 41% F, and the highest one's 98% H. With the field that a long polar wave brings, the highest frequency in any direction is 1860 cm⁻¹."]}, "run_times": {"this_calculation": ["Our DFT code, PBEsol DFPT Γ-point phonons, permittivity and Born charges with their ground state (8 atoms, 5×5×5 k-mesh): 50 s on 4 vCPUs (Intel Xeon)."]}}